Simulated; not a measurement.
{"material": "amorphous Ga₉₅Mg₅ oxide", "nominal_atomic_percent": {"Ga": 38.38, "Mg": 2.02, "O": 59.6}, "how_its_cells_were_made": "The learned potential PET-MAD-S 1.6 cooled 6 melts of about 99 atoms (starting temperature 2700 to 3200 K) at 60 to 210 K/ps, with its pressure corrected to DFT's, to 45% of their starting temperature, and then to 300 K in a few ps. VASP, in r²SCAN+rVV10 without spin, then relaxed each glass's atoms and volume at 0 K. Springs kept the hot anions from pairing. So fast a quench leaves more disorder than a real glass has, and the composition may really crystallise or unmix.", "cell": "Number 2 of 6. One cell's values scatter about the glass's.", "atoms_in_the_cell": {"Ga": 38, "Mg": 2, "O": 59}, "structure": {"method": "A learned potential's quench, last relaxed in r²SCAN+rVV10 by our DFT code.", "cubic_cell_side_angstrom": 10.525, "positions_angstrom": {"Ga": [[8.56, 3.89, 4.28], [9.29, 4.22, 9.03], [3.52, 8.92, 0.59], [2.14, 7.44, 8.32], [6.45, 3.21, 6.16], [4.51, 6.37, 10.34], [4.25, 0.77, 9.59], [1.22, 6.81, 0.67], [2.95, 9.75, 6.92], [6.58, 5.28, 2.57], [7.94, 10.06, 3.65], [9.98, 8.47, 5.85], [5.36, 2.58, 3.46], [8.93, 9.65, 0.45], [5.58, 8.34, 6.86], [0.26, 6.17, 3.87], [1.81, 3.86, 10.52], [1.32, 0.84, 4.97], [2.35, 1.62, 2.3], [7.53, 6.97, 4.84], [5.58, 0.58, 6.76], [9.34, 7.35, 8.67], [10.39, 10.2, 7.99], [9.53, 4.57, 1.54], [3.8, 4.36, 7.9], [2.53, 3.71, 4.78], [3.46, 4.74, 2.17], [1.72, 8.86, 3.21], [1.13, 0.61, 10.3], [0.83, 5.38, 6.76], [1.45, 2.63, 7.61], [6.15, 0.74, 1.2], [4.41, 7.27, 3.05], [9.26, 1.55, 6.08], [7.6, 1.52, 8.95], [6.55, 8.88, 9.59], [6.47, 5.78, 8.08], [4.59, 10.32, 4.03]], "Mg": [[10.01, 1.34, 2.69], [6.27, 3.64, 0.27]], "O": [[9.08, 10.13, 2.17], [2.57, 5.54, 0.45], [7.57, 0.32, 10.4], [8.91, 5.78, 4.3], [8.32, 5.74, 8.57], [1.2, 0.08, 3.22], [5.52, 4.59, 6.92], [6.33, 9.68, 7.93], [2.99, 0.15, 5.36], [8.33, 3.26, 5.99], [4.68, 7.58, 1.26], [0.5, 2.16, 6.04], [5.16, 4.99, 1.42], [5.46, 1.89, 10.25], [4.06, 3.88, 3.77], [6.72, 4.1, 4.03], [9.16, 8.83, 7.6], [10.29, 6.82, 6.76], [0.49, 6.98, 9.49], [0.14, 4.03, 7.82], [0.76, 1.68, 1.17], [2.89, 3.34, 6.54], [8.2, 8.18, 10.16], [10.48, 4.18, 10.52], [5.2, 9.82, 0.05], [10.4, 9.88, 9.95], [1.13, 4.97, 4.98], [9.0, 1.04, 7.83], [0.14, 6.02, 2.03], [8.74, 1.06, 4.37], [6.27, 10.19, 2.85], [4.11, 1.13, 2.81], [2.45, 5.76, 7.63], [3.25, 7.72, 9.73], [5.6, 9.72, 5.49], [5.01, 4.88, 9.32], [6.75, 6.96, 6.5], [2.64, 3.23, 9.03], [5.81, 7.24, 9.07], [1.69, 2.38, 3.85], [7.81, 5.03, 1.26], [5.58, 1.87, 5.19], [3.97, 0.53, 7.81], [0.06, 10.24, 5.95], [6.18, 6.83, 3.55], [1.13, 1.07, 8.52], [6.48, 2.39, 2.01], [6.42, 1.96, 7.59], [2.94, 6.2, 3.16], [3.6, 8.86, 3.47], [0.64, 7.9, 4.34], [2.81, 3.2, 1.39], [1.49, 9.06, 7.78], [1.81, 8.4, 1.41], [9.59, 3.33, 2.9], [2.88, 0.17, 0.19], [3.78, 8.12, 6.96], [7.93, 3.19, 9.63], [8.41, 8.58, 4.71]]}}, "density": {"method": "The volume that VASP's r²SCAN+rVV10 gave after the learned potential's quench.", "known_error": "It was 4% from the measured density (root mean square) in 45 oxide glasses and dense films.", "g_per_cm3": 5.19}, "thermal_conductivity": {"method": "Calculated by the harmonic theory of Allen and Feldman, in r²SCAN+rVV10 without spin, by our plane-wave PAW DFT code. That relaxed the cell's atoms again at its volume, to 0.003 eV/Å, and found its force constants by perturbation theory, at 500 eV and Γ. They were interpolated to 4×4×4 wavevectors, with the long-ranged forces of the Born charges. A mode's diffusivity sums its couplings to the others by the heat flux, and we gave that sum's delta function a Gaussian's standard deviation of 1.1 meV, which is four spacings of the lower half of the modes. The modes have Bose–Einstein statistics, and the structure is frozen at every temperature. Anharmonicity, the long free paths of sound waves, any electrons' heat and a film's interfaces are left out.", "known_error": "It usually reads low, and it failed its check on films. For about 55 bulk oxide glasses at room temperature, it gave a median 0.8 of the measured value, and 0.65 to 1.1 for eight in ten. About a quarter of those were measured as diffusivities, which we multiplied by our own heat capacities. For 19 oxide and nitride films the median was 0.8 too, but that range was 0.5 to 1.6, and it predicted the changes between one laboratory's films no better than assuming none. In–Zn and In–Ga–Zn oxides read 0.45 to 0.75, and no oxide of Hf or Zr could be checked. Other temperatures are nearly unchecked, and the cold values can be much lower still, as Si₃N₄'s was at 100 K.", "at_300_k_w_per_m_k": 0.882, "along_x_y_and_z_at_300_k_w_per_m_k": [0.821, 0.888, 0.939], "by_temperature_w_per_m_k": {"100 K": 0.475, "150 K": 0.641, "200 K": 0.751, "250 K": 0.828, "300 K": 0.882, "400 K": 0.95, "500 K": 0.988, "600 K": 1.01}}, "dielectric_response": {"method": "Perturbation theory in r²SCAN+rVV10 by our DFT code, on a shifted 2×2×2 mesh, with the ions' part from the harmonic modes at Γ. One soft mode can dominate that part in a cell.", "known_error": "These weren't themselves checked against measurements. In 356 oxide cells both constants were a median 2% above those of a method in VASP, whose static constant erred by about 25% against measured oxides. That one was 1.6 to 1.8 times too high for five of nine films with much La or Zr, and only 0.4 to 0.6 of the four highest measured constants, those of Nb₂O₅, SrTa₂O₆, LaLuO₃ and a bismuth borate.", "electronic_dielectric_constant": 3.54, "static_dielectric_constant": 12.3, "mean_born_charges_e": {"Ga": 2.94, "Mg": 2.2, "O": -1.97}}, "notes_on_the_results": {"remarks": ["1 of the 6 melts showed Bragg peaks at first, and ended amorphous only when cooled again, faster."]}, "run_times": ["r²SCAN+rVV10 relaxation, perturbation theory with a field and Allen–Feldman sums in our DFT code (99 atoms): 628 s on 16 vCPUs (AMD EPYC)."]}